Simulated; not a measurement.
{"formula": "Y3IrI3", "space_group": "P2_1/m", "property": "relaxed structure and formation energy", "method": {"name": "r²SCAN+rVV10", "program": "our DFT code", "known_error": "On compounds with a large volume per atom in our tests, it missed measured formation enthalpies by 0.06 eV per atom and volumes by 1.7% on average. Its competing phases and elements may have used any of our builds. Put on one zero, their energies agreed within 0.13 meV per atom in nine of ten, but about one magnetic run in fifty ended in another state."}, "notes": ["A learned potential took the relaxation's first steps, and DFT finished it. No distortion of lower symmetry was looked for, except any that an order of spins or orbitals brings, so the crystal may be unstable against one.", "The values with spin–orbit coupling rest on a further run, with no atom moved. All the others leave it out. In our tests on six compounds, our DFT code and VASP differed by 0.01 eV per atom on average in the coupling's effect on the formation energy.", "The hull is built from a list of measured and predicted phases of these elements, in the same method. Most of those were relaxed by a learned potential and then loosely by DFT, which in a few left the potential's cell as it was.", "In our tests the cohesive energies of 22 transition metals missed by 0.4 eV per atom on average, and a compound carries its elements' errors in proportion.", "The states at the Fermi level are averaged over about 0.1 eV.", "A label such as Y1 counts that element's sites, in the structure's order.", "The formation energy is relative to hcp Y (ferromagnetic in r²SCAN+rVV10, unlike the real metal; the moments lower that metal by about 40 meV per Y atom), fcc Ir and solid I₂."], "structure": {"cell": {"a": 8.707, "b": 4.235, "c": 12.113, "beta": 94.55}, "sites": [["Y", "2e", 0.1012, 0.25, 0.3213], ["Y", "2e", 0.1414, 0.25, 0.87], ["Y", "2e", 0.7434, 0.25, 0.8972], ["Ir", "2e", 0.0516, 0.25, 0.0948], ["I", "2e", 0.1464, 0.25, 0.6056], ["I", "2e", 0.5711, 0.25, 0.1358], ["I", "2e", 0.64, 0.25, 0.6315]], "relaxed_in": "r²SCAN+rVV10", "before_relaxation": {"source": "a calculated one from the Materials Project", "space_group": "P2_1/m", "cell": {"a": 8.807, "b": 4.288, "c": 12.261, "beta": 93.86}, "sites": [["Y", "2e", 0.0982, 0.25, 0.3171], ["Y", "2e", 0.1415, 0.25, 0.8704], ["Y", "2e", 0.7509, 0.25, 0.9005], ["Ir", "2e", 0.0485, 0.25, 0.0937], ["I", "2e", 0.1432, 0.25, 0.606], ["I", "2e", 0.5715, 0.25, 0.1334], ["I", "2e", 0.6476, 0.25, 0.6377]]}}, "values": {"formation_energy_eV_per_atom": -1.314, "energy_above_hull_meV_per_atom": 0, "cohesive_energy_eV_per_atom": 4.88, "band_gap_eV": 0.0, "states_at_fermi_level_per_eV_per_atom": 0.4, "unenhanced_sommerfeld_coefficient_mJ_per_K2_per_mol_of_atoms": 0.94, "density_g_per_cm3": 6.26, "volume_Å3_per_atom": 31.8, "magnetic_order": "none", "formation_energy_with_spin_orbit_eV_per_atom": -1.302, "band_gap_with_spin_orbit_eV": 0.0, "states_at_fermi_level_with_spin_orbit_per_eV_per_atom": 0.39, "dimensions_of_bonding": 3, "is_polar": false, "nearest_neighbours_Å": {"Y–Ir": 2.74, "Y–I": 3.11}, "neighbours": {"Y1": "1 Ir at 2.74 Å, 5 I (2 at 3.11, 2 at 3.20 and 1 at 3.43 Å) and 4 Y (2 at 3.68 and 2 at 3.73 Å)", "Y2": "3 Ir (2 at 2.76 and 1 at 2.89 Å), 3 I (1 at 3.21 and 2 at 3.28 Å) and 5 Y (1 at 3.51, 2 at 3.60 and 2 at 3.68 Å)", "Y3": "3 Ir (2 at 2.77 and 1 at 3.45 Å, the nearest two 100° apart), 4 I (1 at 3.27, 1 at 3.36 and 2 at 3.46 Å) and 3 Y (1 at 3.51 and 2 at 3.60 Å)", "Ir": "7 Y (6 at 2.74 to 2.89 and 1 at 3.45 Å) and 2 Ir at 3.20 Å", "I1": "4 Y (2 at 3.20, 1 at 3.21 and 1 at 3.43 Å)", "I2": "5 Y (2 at 3.28, 1 at 3.36 and 2 at 3.46 Å)", "I3": "3 Y (2 at 3.11 and 1 at 3.27 Å)"}, "lowest_mixture_of_other_formulas": [{"formula": "Y6IrI10", "space_group": "P-1", "share_of_atoms": 0.729, "formation_energy_eV_per_atom": -1.483, "structure_is_from": "the Materials Project"}, {"formula": "Y5Ir3", "space_group": "P4/ncc", "share_of_atoms": 0.248, "formation_energy_eV_per_atom": -0.801, "structure_is_from": "the Materials Project"}, {"formula": "Y7Ir3", "space_group": "Pnma", "share_of_atoms": 0.024, "formation_energy_eV_per_atom": -0.68, "structure_is_by_analogy": true}], "energy_above_that_mixture_meV_per_atom": -19}, "notes_on_the_results": {"notes": ["Through its 5 I, Y1 shares edges with 4 Y, and corners with 5 Y (Y–I–Y 70 to 173°). Through its 3 I, Y2 shares an edge with 1 Y, and corners with 9 Y (Y–I–Y 66 to 173°). Through its 4 I, Y3 shares edges with 3 Y, and corners with 8 Y (Y–I–Y 66 to 172°). That count leaves out Ir.", "An estimate puts this formula's other structure higher. It rests on a stored DFT result in our DFT code's r²SCAN, shifted by a fit to the scale of our DFT code's r²SCAN+rVV10. Only the shift depends on a structure that a learned potential relaxed.", "No lower state came from starting with parallel or opposed spins. The relaxation ended with a net 0.16 μB in its cell of 14 atoms, which counts as only a trace, so the final run had no spin."]}, "run_times": {"relaxation_and_ground_state": ["Our DFT code, r²SCAN+rVV10 single point (14 atoms, 24 k-points, spin-polarised): 29 s on 4 vCPUs (AMD EPYC).", "Our DFT code, r²SCAN+rVV10 single point, 16 runs: from 8 s (14 atoms, 84 k-points, light settings) to 79 s (28 atoms, 42 k-points, spin-polarised, light settings) on 16 vCPUs (AMD EPYC), summing to 7.4 min.", "Our DFT code, r²SCAN+rVV10 relaxation, 2 runs (14 atoms, 84 k-points, spin-polarised, 6 steps): 53 to 60 s each on 16 vCPUs (AMD EPYC).", "Our DFT code, r²SCAN+rVV10 single point with band energies (14 atoms, 120 k-points, bands at 167 k-points): 25 s on 16 vCPUs (AMD EPYC).", "Our DFT code, r²SCAN+rVV10 single point with density of states (14 atoms, 48 k-points, 384-point k-mesh for the density of states): 13 s on 16 vCPUs (AMD EPYC).", "Our DFT code, r²SCAN+rVV10+SOC single point with density of states (14 atoms, 48 k-points, 384-point k-mesh for the density of states): 55 s on 16 vCPUs (AMD EPYC).", "Together these used 2.9 vCPU-hours."]}}